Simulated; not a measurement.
{"formula": "Ga4SnS7", "space_group": "Pc", "property": "the gap in a hybrid made for molecules, with unscreened exchange at long range", "method": {"name": "a long-range corrected hybrid, starting from the crystal as relaxed in r²SCAN", "program": "dft", "settings": {"hybrid": "CAM-B3LYP"}, "run_in": "CAM-B3LYP", "as_run": ["The DFT code calculated the crystal as relaxed in r²SCAN, with no atom moved, in CAM-B3LYP, which has 19% exact exchange at short range and 65% at long range, with parameters fitted to molecules."], "in_general": "CAM-B3LYP (Yanai et al., 2004) and LC-ωPBE (Vydrov and Scuseria, 2006) lack a crystal's screening. Spin–orbit coupling and zero-point motion are left out. Allowing for those, in our tests CAM-B3LYP's gaps were 1 to 3 eV too wide in semiconductors and main-group oxides, and LC-ωPBE's 4 to 5, reaching 5 and 7 with partly filled d shells. CAM-B3LYP was within about 1 eV in alkali halides and alkaline-earth fluorides. The DFT code gives the levels and the moments. Our own scripts find the band edges, taking levels between the k-mesh's points from a like hybrid of shorter range."}, "notes": ["The DFT code calculated the crystal as relaxed in r²SCAN, with no atom moved, in CAM-B3LYP, which has 19% exact exchange at short range and 65% at long range, with parameters fitted to molecules."], "values": {"band_gap_by_CAM-B3LYP_in_eV": 5.96}, "structure": {"cell": {"a": 7.31, "b": 6.42, "c": 12.515, "beta": 106.36}, "sites": [["Ga", "2a", 0, 0.0605, 0], ["Ga", "2a", 0.2491, 0.4251, 0.508], ["Ga", "2a", 0.3703, 0.2469, 0.2424], ["Ga", "2a", 0.5044, 0.0726, 0.0022], ["Sn", "2a", 0.8489, 0.3677, 0.1984], ["S", "2a", 0.0916, 0.0642, 0.1915], ["S", "2a", 0.2163, 0.2435, 0.9294], ["S", "2a", 0.3629, 0.4198, 0.6924], ["S", "2a", 0.4771, 0.2628, 0.4367], ["S", "2a", 0.6029, 0.0608, 0.1935], ["S", "2a", 0.7325, 0.2586, 0.9565], ["S", "2a", 0.9626, 0.2702, 0.4358]], "relaxed_in": "r²SCAN", "starting_structure": "a measured one from the Crystallography Open Database"}, "notes_on_the_results": {"notes": ["Band gap (CAM-B3LYP): 5.96 eV, indirect, from the zone-boundary point k = (0.5, 0, 0) to Γ. The least direct gap is 6.17 eV, at Γ. r²SCAN's own gap is 2.70 eV, and its least direct gap is 2.91 eV. Here k is in the reciprocal axes of the conventional cell."]}, "run_times": {"this_calculation": ["CAM-B3LYP single point (24 atoms, 24 k-points): 2.1 min on 32 vCPUs (AMD EPYC).", "The DFT code, double-range-separated hybrid single point with band energies (24 atoms, 24 k-points, bands at 4 k-points): 2.2 min on 32 vCPUs (AMD EPYC).", "Together these used 2.3 vCPU-hours."]}}